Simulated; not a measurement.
{"formula": "FeSi2", "space_group": "Cmce", "property": "point defect", "of": {"defect": "Al on Si's site", "site": ["Si", "16g", 0.1267, 0.0444, 0.727]}, "method": {"name": "HSE06 supercell at one k-point, with the atoms relaxed from where r²SCAN left them after a search in PBEsol, and corrected for its size, with r²SCAN's changes of energy in a larger supercell of 144 atoms", "program": "VASP 6.6.1, with our DFT code for the band gap and the permittivities, and pydefect 0.10.1 for the correction", "known_error": "Only two deep acceptors' levels were checked, which were 0.06 and 0.13 eV deeper than measured; those tests had no larger supercell and no relaxation in the hybrid."}, "notes": ["Only the nearest neighbours are listed, so longer bonds may be left out. An element's sites are numbered in the order in which the structure lists them.", "HSE06 may make the gap of a non-magnetic compound of Fe far too wide, as it does pyrite's by over 1 eV, so levels may lie nearer one edge or both than is given.", "The remaining notes are on the crystal's structure and ground state.", "In an intermetallic compound, boride, carbide or silicide of a transition metal, the gap in r²SCAN can be too wide as well as too narrow."], "caution": "Some of these results are doubtful; see the notes after them.", "structure": {"cell": {"a": 9.815, "b": 7.704, "c": 7.755}, "sites": [["Fe", "8d", 0.2168, 0, 0], ["Fe", "8f", 0, 0.1932, 0.1878], ["Si", "16g", 0.1267, 0.0444, 0.727], ["Si", "16g", 0.1282, 0.2265, 0.4506]], "relaxed_in": "r²SCAN", "starting_structure": "a measured one from the Crystallography Open Database"}, "values": {"host_band_gap_eV": 1.62}, "ground_state": {"method": "r²SCAN", "program": "our DFT code", "energy_above_hull_meV_per_atom": 0, "magnetic_order": "none"}, "notes_on_the_results": {"notes": ["Charges from +1 to −1 were calculated, in a supercell of 72 atoms whose images lie 9.8 Å apart. There, at one mean-value k-point, away from Γ, VASP relaxed 22 defect structures with PBEsol, and then, with r²SCAN, the best at each charge that the defect held. A relaxation stops, often at its first step in the second functional, once it is predicted to gain under 4 meV more in the first or 8 meV in the second, and that gain is counted. One that runs out of steps may have up to 50 meV left. The size correction (after Kumagai and Oba) uses a static permittivity of 38 to 40 by axis. Each of two sites of Si had its own search through the charges. The numbers here are for the site Si1, on which the defect costs least in r²SCAN, to within 0.05 eV, at a charge of 0.", "VASP then relaxed the perfect cell and two of the defect's structures in HSE06, on the same lattice. The perfect cell's atoms moved by up to 0.02 Å, which gained 0.04 eV, and the defect's structures were given the same moves beforehand. The valence-band top is the perfect cell's highest level, moved by r²SCAN's step from its k-point to the true top. The gap of 1.62 eV is HSE06's by our DFT code on r²SCAN's structure, plus the 0.02 eV by which relaxing widened it at the cell's k-point.", "With r²SCAN, VASP also relaxed the states that are stable or nearly so in a larger supercell, of 144 atoms whose images lie 12.5 Å apart, and corrected them likewise. That changed their energies by +0.04 eV at 0 and +0.02 eV at −1. HSE06 wasn't run in that cell, and its energies at those charges are given the same changes.", "As the Fermi level rises through the gap, the defect's charge seems to go from 0 to −1. (0/−1) isn't settled, and came out 0.57 eV above the valence-band top and 1.04 eV below the conduction-band bottom. No positive state was found to be stable in the gap.", "Counting from the valence-band top, the study from r²SCAN's energies, in HSE06's gap of 1.60 eV on r²SCAN's structure, has (0/−1) at 0.24 eV.", "At a charge of −1, it has 4 Fe at 2.38 to 2.45 Å and 5 Si at 2.46 to 2.57 Å, where Si had 4 Fe at 2.31 to 2.40 Å and 5 Si at 2.44 to 2.57 Å. At a charge of 0, with one unpaired electron, it has 4 Fe at 2.37 to 2.47 Å and 5 Si at 2.48 to 2.57 Å, where Si had 4 Fe at 2.31 to 2.40 Å and 5 Si at 2.44 to 2.57 Å.", "The defect's own relaxation in HSE06 gained 0.01 eV at 0 and 0.00 eV at −1.", "The following capture's numbers are only for information, and aren't settled, since its level isn't. At a charge of 0 the defect can capture an electron from the conduction-band bottom, which frees 1.04 eV. The atoms then move, by 1.0 amu^½ Å in mass-weighted distance, and give 0.23 eV to phonons, so the emission peaks at 0.81 eV. Of that relaxation, 0.04 eV is the correction for the cell's size, mostly for the ions' polarisation beyond it. The motion and its forces are only those within the cell. By the forces that set off that motion, the phonons' mean energy is 49 meV, and so the Huang–Rhys factor is 4.7. That makes the band 0.25 eV wide at half its height in the cold, and 0.29 eV at 300 K. The two states' parabolas cross 0.72 eV up, which is the classical barrier to capture without light. Any error in HSE06's gap passes into these energies.", "At a charge of 0 the host's own atoms have taken moments in the hybrid, which the runs without spin lack. That can make it far too stable, so these levels and energies can't be trusted.", "The levels on the other site are only for information, and are from r²SCAN's energies in the first supercell, counted from HSE06's valence-band top. On Si2 it costs as much in mid-gap, and has (0/−1) at 0.29 eV."]}, "run_times": {"this_property": ["Our DFT code, r²SCAN single point (24 atoms, 36 k-points): 13 s on 4 vCPUs (AMD EPYC).", "Our DFT code, HSE06 single point with band energies (24 atoms, 64 k-points, bands at 4 k-points): 3.9 min on 16 vCPUs (AMD EPYC).", "Our DFT code, r²SCAN single point with band energies (24 atoms, 64 k-points, bands at 4 k-points): 18 s on 4 vCPUs (AMD EPYC).", "Our DFT code, r²SCAN DFPT Γ-point phonons, permittivity and Born charges with their ground state (24 atoms, 72 k-points, further k-points of its own for the field's response): 91 s on 16 vCPUs (AMD EPYC).", "pydefect, finite-size charge corrections, 32 runs: 2 to 5 s each on 4 vCPUs, summing to 87 s.", "Its runs, timed or not, include those on the perfect crystal, and the semilocal search for the defect's structures."]}}